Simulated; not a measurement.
{"formula": "RbTlB2Cl8", "space_group": "P-3", "property": "Bader charges", "method": {"name": "r²SCAN+rVV10, with Bader's analysis of the density", "program": "our DFT code", "known_error": "In our tests on over 100 crystals, our DFT code's and VASP's mean charges of an element differed by 0.01 e in the median, and by about 0.3 e at most, in perchlorates, where our DFT code's match a calculation with all the electrons."}, "notes": ["A Bader charge is not an oxidation state: in a salt it's usually smaller, and in an alloy it also counts how the atoms share the space.", "Our own script averages the atoms' charges, and gives any maximum of the density on a bond between two like atoms of a non-metal or metalloid to those atoms.", "The values leave out spin–orbit coupling.", "The remaining notes are on the crystal's structure and ground state.", "Without spin–orbit coupling, the gap in r²SCAN+rVV10 of a halide of Tl or Pb is typically about 10% too narrow.", "With spin–orbit coupling a gap in r²SCAN+rVV10 is usually too narrow, so it needn't be nearer the real one than the gap without."], "structure": {"cell": {"a": 6.048, "c": 10.085}, "sites": [["Rb", "1a", 0, 0, 0], ["Tl", "1b", 0, 0, 0.5], ["B", "2d", "1/3", "2/3", 0.2912], ["Cl", "2d", "1/3", "2/3", 0.4744], ["Cl", "6g", 0.0298, 0.3905, 0.2307]], "relaxed_in": "r²SCAN+rVV10", "starting_structure": "a calculated one from the Alexandria database"}, "values": {"mean_charges_e": {"Rb": 0.89, "Tl": 0.82, "B": 2.05, "Cl": -0.72}, "mean_basin_volumes_Å3": {"Rb": 28.6, "Tl": 31.5, "B": 2.5, "Cl": 29.6}}, "ground_state": {"method": "r²SCAN+rVV10", "program": "our DFT code", "energy_above_hull_meV_per_atom": 24, "magnetic_order": "none"}, "notes_on_the_results": {"notes": ["The basins leave out 5% of the cell, where the density is under 0.001 electrons per bohr³."]}, "run_times": {"this_property": ["Our DFT code, r²SCAN+rVV10 single point with Bader charges (12 atoms, 150 k-points): 7 s on 16 vCPUs (Intel Xeon)."]}}